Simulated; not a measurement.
{"formula": "ZnIrTeO6", "space_group": "P-31c", "property": "band gap", "method": {"name": "HSE06, without phonons or spin–orbit coupling", "program": "The DFT code (and the DFT code for the ground state's spin–orbit coupling)", "known_error": "In our one test on a magnet of a 4d or 5d metal HSE06's gap was about 2 eV wider than the measured one, and in 44 magnetic insulators of 3d metals it missed by 0.7 eV on average."}, "notes": ["Whether the gap is direct is judged in the zone of the magnetic cell, which is twice as large as the crystal's primitive cell and folds its bands.", "Spin–orbit coupling, which is left out, may change this gap.", "An atomic sphere holds only a third to three quarters of a 4d or 5d ion's spin.", "The remaining notes are on the crystal's structure and ground state.", "The magnetic orders were compared without spin–orbit coupling, which is strong on Ir, and can change which is lowest.", "r²SCAN can choose the wrong magnetic order, or give one to a crystal that really has none."], "caution": "Some of these results are doubtful; see the notes after them.", "values": {"band_gap_eV": 1.34, "gap_type": "indirect", "least_direct_gap_eV": 1.42, "band_gap_with_spin_orbit_eV": null, "sizes_of_the_largest_moments_within_atomic_spheres_μB": {"Ir": 0.48, "O": 0.11}}, "structure": {"cell": {"a": 5.161, "c": 8.815}, "sites": [["Zn", "2b", 0, 0, 0], ["Ir", "2c", "1/3", "2/3", 0.25], ["Te", "2d", "2/3", "1/3", 0.25], ["O", "12i", 0.0055, 0.3515, 0.6323]], "relaxed_in": "r²SCAN", "starting_structure": "a calculated one from the Alexandria database"}, "ground_state": {"method": "r²SCAN", "program": "The DFT code, and the DFT code for spin–orbit coupling, in r²SCAN's locally collinear form", "energy_above_hull_meV_per_atom": 80, "band_gap_eV": 0.21, "band_gap_with_spin_orbit_eV": 0.29, "magnetic_order": "antiferromagnetic", "kind_of_order_is_decided_in_this_method": false}, "notes_on_the_results": {"notes": ["HSE06 can hold up moments and open a false gap in a compound of a 4d or 5d metal that is really a metal, as many ruthenates and molybdates are.", "HSE06 with spin–orbit coupling isn't set up here for magnets. The change that the coupling makes in r²SCAN would leave a gap of 1.40 eV, but what it does to this partly filled shell there needn't hold in HSE06.", "The remaining notes are on the crystal's structure and ground state.", "The magnetic order is undecided, since the lowest states are too close to rank with confidence.", "The gap depends on the order: in r²SCAN and on the same k-points, another state, with a net moment of 1.0 μB per formula unit, has a gap that is 0.10 eV narrower.", "A distortion to a lower symmetry strains the crystal by up to 0.5% and shifts atoms by up to 0.04 Å, which is averaged out in the structure that is given.", "Spin–orbit coupling takes the ground state's largest spin moment from 0.43 to 0.22 μB.", "The two runs' gaps are 0.29 eV with the coupling and 0.23 eV without it. The gap with the coupling is given as it stands, so its difference from the ground state's own gap includes the change of PAW data. With the coupling, single spins ended up to 24° from their starting order and axis, so its changes include that.", "With spin–orbit coupling, Ir's spin density can point many ways within each atom, and r²SCAN has no unique form for that. The run with it takes the locally collinear form, which follows the spin's direction at each point. The gap and Ir's spin can depend strongly on that choice, and on the code. The projected form, which is the DFT code's default and takes only the spin along one axis, tends to give narrower gaps, and the multicollinear form wider ones. None is known to be the most accurate."]}, "run_times": {"this_property": ["HSE06 single point with band energies, 2 runs (36 atoms, 16 k-points, spin-polarised): 4.1 min (bands at 5 k-points) and 4.1 min (bands at 9 k-points) on 16 vCPUs (AMD EPYC)."]}}